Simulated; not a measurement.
{"formula": "RbSn2Br5", "space_group": "I4/mcm", "property": "an insulator's quasiparticle gap, as photoemission measures it", "method": {"name": "a repeat of G₀W₀, starting from the crystal as relaxed in r²SCAN+rVV10", "program": "VASP 6.6.1", "settings": {"start": "r²SCAN"}, "as_run": ["G₀W₀ was repeated only on a coarser k-mesh and with the smaller bases, with no estimate of the repeat's own error. The corrections for finer meshes and for the largest basis are our DFT code's in both results, and are unchecked."], "by_quantity": ["band gap, least direct gap: G₀W₀ from r²SCAN"], "the_first_calculation_in_general": "One step of many-body perturbation theory corrects a starting functional's band edges for screened exchange and correlation. Excitons, phonons and spin–orbit coupling, which usually lower absorption edges, are left out. Started from r²SCAN it averaged 0.1 eV above 24 simple solids' measured gaps, and started from HSE06 0.3, scattering by 0.2. From r²SCAN, shallow filled d levels left gaps too narrow, by 1.4 eV in CuCl and 0.5 in ZnO, probably partly because our basis is incomplete. Our DFT code calculates the quasiparticle levels. Our own scripts extrapolate them in plane waves and k-points, interpolate the corrections onto the crystal's denser bands, and for heavy atoms may estimate spin–orbit coupling from its effect in r²SCAN."}, "notes": ["VASP repeated G₀W₀ from r²SCAN on the ground state's structure, with its own PAW files, on 1 k-point. A band edge lies off that mesh, so the two codes are taken to differ there as they do on it. VASP also repeated the runs that extrapolate the basis, up to a cutoff of 165 eV in the screening, on a coarse mesh. The corrections for finer meshes and higher cutoffs are our DFT code's."], "caution": "Some of these results are doubtful; see the notes after them.", "values": {"band_gap_by_G₀W₀_from_r²SCAN_in_eV": 3.95, "least_direct_gap_by_G₀W₀_from_r²SCAN_in_eV": 4.19, "excess_of_the_least_direct_gap_over_the_band_gap_by_G₀W₀_from_r²SCAN_in_eV": 0.23}, "structure": {"cell": {"a": 8.355, "c": 14.604}, "sites": [["Rb", "4a", 0, 0, 0.25], ["Sn", "8h", 0.1777, 0.6777, 0], ["Br", "4c", 0, 0, 0], ["Br", "16l", 0.1605, 0.6605, 0.364]], "relaxed_in": "r²SCAN+rVV10", "starting_structure": "a calculated one from the Materials Project"}, "notes_on_the_results": {"notes": ["Band gap by G₀W₀: 3.95 eV with VASP's runs in place of those of our DFT code, against 3.93 from our DFT code alone. The least direct gap is 4.19 eV, against 4.17.", "G₀W₀ was repeated only on a coarser k-mesh and with the smaller bases, with no estimate of the repeat's own error. The corrections for finer meshes and for the largest basis are our DFT code's in both results, and are unchecked."]}, "run_times": {"this_calculation": ["VASP, G₀W₀@r²SCAN quasiparticle energies with their ground state, 2 runs (16 atoms, 1 k-point): 21 min (1,424 bands, 105 eV screening cutoff) and 22 min (1,328 bands, 100 eV screening cutoff) on 16 vCPUs (AMD EPYC).", "VASP, G₀W₀@r²SCAN quasiparticle energies with their ground state (16 atoms, 1 k-point, 2,640 bands, 165 eV screening cutoff): 17 min on 60 vCPUs (AMD EPYC).", "Together these used 29 vCPU-hours."]}}